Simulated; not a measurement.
{"material": "amorphous Al₈₅Hf₁₅ oxide", "nominal_atomic_percent": {"Al": 33.01, "Hf": 5.83, "O": 61.17}, "how_its_cells_were_made": "The learned potential PET-MAD-S 1.6 cooled 6 melts of about 103 atoms (starting temperature 3100 to 3700 K) at 69 to 81 K/ps, with its pressure corrected to DFT's, to 45% of their starting temperature, and then to 300 K in a few ps. VASP, in r²SCAN+rVV10 without spin, then relaxed each glass's atoms and volume at 0 K. Springs kept the hot anions from pairing. So fast a quench leaves more disorder than a real glass has, and the composition may really crystallise or unmix.", "cell": "Number 1 of 6. One cell's values scatter about the glass's.", "atoms_in_the_cell": {"Al": 34, "Hf": 6, "O": 63}, "structure": {"method": "A learned potential's quench, last relaxed in r²SCAN+rVV10 by our DFT code.", "cubic_cell_side_angstrom": 10.241, "positions_angstrom": {"Al": [[2.73, 1.48, 2.58], [7.17, 6.83, 4.85], [8.26, 2.28, 1.52], [8.29, 1.44, 5.06], [7.96, 7.15, 8.36], [9.87, 2.09, 7.85], [1.7, 8.93, 1.2], [9.52, 7.09, 0.27], [8.01, 9.15, 6.68], [3.97, 7.24, 4.34], [0.25, 4.68, 8.72], [0.71, 3.63, 2.77], [3.93, 7.23, 1.34], [6.34, 3.3, 4.04], [5.79, 5.74, 10.2], [3.65, 4.77, 3.15], [3.15, 8.84, 8.83], [5.13, 8.28, 6.86], [3.89, 3.6, 6.03], [1.63, 7.74, 6.51], [6.72, 8.76, 0.8], [1.35, 5.26, 5.74], [2.65, 1.42, 8.7], [0.47, 0.12, 3.54], [5.92, 5.53, 6.97], [0.54, 1.71, 0.38], [3.22, 5.8, 8.46], [1.14, 2.12, 5.51], [5.88, 1.17, 6.51], [6.85, 3.32, 8.48], [2.78, 4.04, 0.54], [7.49, 0.83, 9.25], [0.15, 9.42, 8.81], [8.42, 8.88, 3.47]], "Hf": [[8.57, 4.28, 6.02], [3.11, 0.2, 6.0], [0.86, 6.71, 3.32], [5.32, 2.35, 0.59], [5.32, 0.13, 3.42], [8.22, 5.23, 2.53]], "O": [[5.15, 9.83, 5.96], [3.68, 0.09, 8.13], [2.27, 7.55, 2.2], [6.66, 2.65, 2.32], [7.11, 5.34, 1.06], [4.34, 0.97, 1.84], [4.08, 7.53, 8.12], [0.39, 8.44, 0.09], [9.19, 0.6, 8.66], [5.43, 6.89, 5.65], [2.69, 5.92, 4.49], [3.48, 2.55, 9.73], [9.25, 8.42, 7.72], [4.24, 1.97, 6.53], [9.45, 1.04, 1.26], [4.63, 3.86, 4.41], [8.53, 3.36, 7.91], [7.69, 0.6, 6.48], [6.99, 5.09, 4.23], [1.99, 4.83, 2.31], [4.25, 4.88, 7.25], [8.13, 3.07, 4.44], [9.37, 3.59, 1.95], [1.08, 2.14, 3.69], [0.56, 7.06, 5.32], [4.13, 3.63, 1.76], [0.09, 4.81, 4.16], [6.36, 0.05, 0.05], [10.21, 8.64, 3.11], [6.52, 6.05, 8.57], [8.98, 0.36, 3.92], [6.53, 3.88, 6.68], [1.7, 0.09, 2.24], [4.47, 6.27, 2.82], [6.27, 1.64, 8.2], [5.68, 3.97, 9.63], [3.91, 5.77, 0.04], [7.68, 8.56, 5.1], [6.27, 1.56, 4.72], [3.13, 8.35, 5.7], [1.41, 0.48, 9.67], [3.18, 8.62, 0.28], [7.81, 6.18, 6.45], [1.24, 0.21, 5.19], [1.88, 4.89, 9.4], [3.53, 1.03, 4.17], [9.7, 2.18, 6.05], [7.5, 2.37, 10.17], [1.59, 8.84, 7.88], [5.56, 7.48, 0.69], [8.03, 7.95, 10.13], [0.28, 2.92, 9.31], [7.01, 9.44, 2.46], [6.72, 8.45, 7.65], [4.5, 8.67, 3.47], [8.07, 7.09, 3.3], [9.88, 6.22, 1.72], [2.17, 3.62, 5.64], [2.02, 6.2, 7.19], [1.72, 2.61, 1.38], [9.39, 6.02, 9.11], [0.12, 4.62, 6.92], [1.59, 1.63, 7.27]]}}, "density": {"method": "The volume that VASP's r²SCAN+rVV10 gave after the learned potential's quench.", "known_error": "It was 4% from the measured density (root mean square) in 45 oxide glasses and dense films.", "g_per_cm3": 4.63}, "thermal_conductivity": {"method": "Calculated by the harmonic theory of Allen and Feldman, in r²SCAN+rVV10 without spin, by our plane-wave PAW DFT code. That relaxed the cell's atoms again at its volume, to 0.003 eV/Å, and found its force constants by perturbation theory, at 500 eV and Γ. They were interpolated to 4×4×4 wavevectors, with the long-ranged forces of the Born charges. A mode's diffusivity sums its couplings to the others by the heat flux, and we gave that sum's delta function a Gaussian's standard deviation of 1.4 meV, which is four spacings of the lower half of the modes. The modes have Bose–Einstein statistics, and the structure is frozen at every temperature. Anharmonicity, the long free paths of sound waves, any electrons' heat and a film's interfaces are left out.", "known_error": "It usually reads low, and it failed its check on films. For about 55 bulk oxide glasses at room temperature, it gave a median 0.8 of the measured value, and 0.65 to 1.1 for eight in ten. About a quarter of those were measured as diffusivities, which we multiplied by our own heat capacities. For 19 oxide and nitride films the median was 0.8 too, but that range was 0.5 to 1.6, and it predicted the changes between one laboratory's films no better than assuming none. In–Zn and In–Ga–Zn oxides read 0.45 to 0.75, and no oxide of Hf or Zr could be checked. Other temperatures are nearly unchecked, and the cold values can be much lower still, as Si₃N₄'s was at 100 K.", "at_300_k_w_per_m_k": 1.33, "along_x_y_and_z_at_300_k_w_per_m_k": [1.28, 1.36, 1.35], "by_temperature_w_per_m_k": {"100 K": 0.482, "150 K": 0.779, "200 K": 1.02, "250 K": 1.2, "300 K": 1.33, "400 K": 1.5, "500 K": 1.6, "600 K": 1.66}}, "dielectric_response": {"method": "Perturbation theory in r²SCAN+rVV10 by our DFT code, on a shifted 2×2×2 mesh, with the ions' part from the harmonic modes at Γ. One soft mode can dominate that part in a cell.", "known_error": "These weren't themselves checked against measurements. In 356 oxide cells both constants were a median 2% above those of a method in VASP, whose static constant erred by about 25% against measured oxides. That one was 1.6 to 1.8 times too high for five of nine films with much La or Zr, and only 0.4 to 0.6 of the four highest measured constants, those of Nb₂O₅, SrTa₂O₆, LaLuO₃ and a bismuth borate.", "electronic_dielectric_constant": 3.21, "static_dielectric_constant": 14.4, "mean_born_charges_e": {"Al": 2.89, "Hf": 4.48, "O": -1.98}}, "run_times": ["r²SCAN+rVV10 relaxation, perturbation theory with a field and Allen–Feldman sums in our DFT code (103 atoms): 384 s on 16 vCPUs (AMD EPYC)."]}